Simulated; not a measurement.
{"formula": "Rb3CaNi2F9", "space_group": "P-3m1", "property": "magnetic ground state among collinear orders", "method": {"name": "r²SCAN+U (U = 2.4 eV on Ni)", "program": "dft", "known_error": "On oxides and halides with a U in our tests, it told rightly whether a magnet has a net moment or is an antiferromagnet in 158 of 184, missed measured ordered moments by 0.3 μB on average, and gave an order to 10 of 11 that really have none. Its competing phases and elements may have used any of our builds. Put on one zero, their energies agreed within 0.13 meV per atom in nine of ten, but about one magnetic run in fifty ended in another state."}, "notes": ["The moments are spins alone, and a site's is that within a sphere whose radius is about 0.4 of its atom's shortest bond.", "In our tests on five chlorides and bromides, the gap in r²SCAN with a U was up to 1.5 eV too narrow. We have tested no fluoride, whose gap may be several eV too narrow."], "caution": "Some of these results are doubtful; see the notes after them.", "values": {"magnetic_order": "antiferromagnetic", "kind_of_order_is_decided_in_this_method": true, "net_moment_μB_per_formula_unit": 0.0, "site_moments_μB": {"Ni": [1.75, -1.75]}, "list_of_orders": [{"order": "the ground state's order (spins opposed in all of the Ni–Ni pairs at 4.12 Å and all at 6.04 Å)", "energy_meV_per_magnetic_atom": -28}, {"order": "spins opposed in all of the Ni–Ni pairs at 4.12 Å and none at 6.04 Å", "energy_meV_per_magnetic_atom": -28}, {"order": "spins opposed in 2/3 of the Ni–Ni pairs at 4.12 Å and 1/3 at 6.04 Å", "energy_meV_per_magnetic_atom": -18.9}, {"order": "spins opposed in 2/3 of the Ni–Ni pairs at 4.12 Å and 2/3 at 6.04 Å", "energy_meV_per_magnetic_atom": -18.8}, {"order": "parallel spins", "energy_meV_per_magnetic_atom": 0}]}, "structure": {"cell": {"a": 5.921, "c": 7.28}, "sites": [["Rb", "1a", 0, 0, 0], ["Rb", "2d", "1/3", "2/3", 0.3252], ["Ca", "1b", 0, 0, 0.5], ["Ni", "2d", "1/3", "2/3", 0.842], ["F", "3e", 0.5, 0, 0], ["F", "6i", 0.1753, 0.8247, 0.6799]], "relaxed_in": "r²SCAN+U (U = 2.4 eV on Ni)", "starting_structure": "a calculated one from the Alexandria database"}, "ground_state": {"method": "r²SCAN+U", "program": "dft", "energy_above_hull_meV_per_atom": 2}, "notes_on_the_results": {"notes": ["By their coarse meshes of k-points, the list's energies can be several meV off.", "Spins are opposed in all of the Ni–Ni pairs at 4.12 Å and in none at 5.92 Å. The spins form alternating (001) layers, 2.3 to 5.0 Å apart. The pairs that F bridges at over 140° are Ni–F–Ni at 4.12 Å (180°), all opposed.", "This is the lowest state found from nine collinear starts. The list's distances and energies, per Ni, are from rougher runs with fewer k-points, on the structure relaxed from parallel spins. With the full k-points, and relaxed only where that promised a gain, this state lies 28 meV per Ni below parallel spins. Relaxing this order promised next to no gain, so its structure is the one to which the parallel start relaxed. The list leaves out further states, from −9.7 up."]}}